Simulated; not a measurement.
{"formula": "AlSiAsS", "space_group": "P3m1", "property": "one free layer's structure and bands, and the energy to peel it off the crystal", "method": {"name": "r²SCAN+rVV10", "program": "dft", "known_error": "In our tests its exfoliation energies lay within the wide scatter of measurements for three crystals and 35% under the one measurement for a fourth, the gaps of 11 monolayers were on average a fifth narrower than tunnelling spectra give on a substrate (which itself narrows them), and the ionisation energies of three dichalcogenides were within 0.15 eV of the usual values on a substrate, so that with the narrow gaps their affinities came out 0.4 to 0.6 eV too large, while wide-gap BN's ionisation energy was 1.5 eV too small."}, "notes": ["A layer's two faces differ, and the crystal's layers all point one way, so the free layer's energy includes that of the field across it, which the crystal lacks.", "The layer is polar, so its ionisation energies and affinities are for its lower face and then its upper one, by the heights in its structure.", "The layer's values leave out spin–orbit coupling.", "The layer was relaxed with about 14 Å of vacuum between its images, keeping its symmetry, and wasn't tested for distortions or unstable vibrations. Its cell is converged to about 0.3% by its stress, with any steps made between relaxations in fixed cells.", "The space group and the ground state are the bulk crystal's, as are the sizes of the errors in the later notes, though their warnings about the method hold for the layer too.", "The remaining notes are on the crystal's structure and ground state.", "The gap in r²SCAN+rVV10 is typically 20 to 30% too narrow, by our tests."], "caution": "Some of these results are doubtful; see the notes after them.", "structure": {"free_layer": {"layer_group_in_its_standard_setting": "p3m1", "cell": {"a": 3.635, "b": 3.635, "gamma": 120.0}, "columns": ["element", "x", "y", "height_Å"], "atoms": [["Al", 0.0, 0.0, -1.264], ["Si", 0.0, 0.0, 1.161], ["As", 0.6667, 0.3333, 2.259], ["S", 0.3333, 0.6667, -2.259]], "relaxed_in": "r²SCAN+rVV10"}, "bulk_crystal": {"cell": {"a": 3.641, "c": 7.882}, "sites": [["Al", "1a", 0, 0, 0], ["Si", "1a", 0, 0, 0.3082], ["As", "1b", "1/3", "2/3", 0.4474], ["S", "1c", "2/3", "1/3", 0.8759]], "relaxed_in": "r²SCAN+rVV10", "starting_structure": "a calculated one from the Alexandria database"}}, "values": {"exfoliation_energy_meV_per_Å2": 15.1, "exfoliation_energy_meV_per_atom": 43, "exfoliation_energy_from_a_better_stacking_meV_per_Å2": 16.3, "layer_band_gap_eV": 2.06, "layer_gap_is_direct": false, "layer_least_direct_gap_eV": 2.79, "layer_valence_top_at": "Γ", "layer_conduction_bottom_at": "M", "layer_ionisation_energy_eV": [5.22, 6.01], "layer_electron_affinity_eV": [3.16, 3.95], "layer_step_in_vacuum_level_eV": 0.79, "layer_magnetic_order": "none", "layer_thickness_between_outermost_nuclei_Å": 4.52, "layer_strain_when_freed_percent": -0.1, "layer_spacing_in_the_crystal_Å": 7.88, "shortest_contact_between_layers_Å": 3.98}, "ground_state": {"method": "r²SCAN+rVV10", "program": "dft", "energy_above_hull_meV_per_atom": 102, "magnetic_order": "none"}, "notes_on_the_results": {"notes": ["By an estimate from runs of rigid layers, the crystal would gain 1.2 meV/Å² by sliding its layers to another stacking.", "Where the edges lie is less sure than the gap, since other valleys may come close.", "The layer's gap in HSE06 isn't given, since that is set up only for a layer with a gap of its own whose two faces' vacuum levels differ by under 0.5 eV.", "The shortest contact between the crystal's layers is As–S, which may be partly a chemical bond, unlike those in the van der Waals crystals of our tests."]}, "run_times": {"this_property": ["r²SCAN+rVV10 single point, 7 runs (4 atoms): from 3 s (196 k-points) to 8 s (49 k-points, cell with vacuum) on 4 vCPUs (AMD EPYC), summing to 44 s.", "r²SCAN+rVV10 relaxation in a fixed cell, 3 runs (4 atoms, 49 k-points, cell with vacuum): from 6 s (4 steps) to 10 s (5 steps) on 4 vCPUs (AMD EPYC), summing to 25 s.", "r²SCAN+rVV10 single point with band energies, 3 runs (4 atoms, 49 k-points, cell with vacuum): from 5 s (bands at 11 k-points) to 10 s (bands at 27 k-points) on 4 vCPUs (AMD EPYC), summing to 22 s.", "Together these used 6.1 vCPU-minutes."]}}